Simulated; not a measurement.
{"formula": "Rb2NaIrBr6", "space_group": "P-3m1", "property": "refractive index and optical absorption", "method": {"name": "r²SCAN+rVV10 by independent particles, moved to HSE06's gap, without excitons, local fields, phonons or spin–orbit coupling", "program": "dft", "known_error": "In our tests on 54 crystals with direct gaps over 1.2 eV, it missed the refractive index measured below the gap by 3% on average, while Abbe numbers were about a quarter too high, and absorption near the edge was often only half the measured."}, "notes": ["If p, d or f levels of Ir form a band edge, spin–orbit coupling mixes them, which can brighten a weak or forbidden transition, though not one that parity forbids.", "If this gap lies between the filled and the empty d levels of Ir, excitations within that shell can absorb light far below it.", "The onsets share the error of HSE06's gap. In our tests on nine compounds of Pd, Pt or Ir without moments, none an oxide, fluoride or chloride, HSE06 missed the measured gap by 0.3 eV on average, either way.", "The remaining notes are on the crystal's structure and ground state.", "In our tests on compounds of Rh, Ir, Pd, Pt or Au with oxygen or a halogen, the gap in r²SCAN+rVV10 was typically 30 to 50% narrower than HSE06's, which may itself be too wide.", "With spin–orbit coupling a gap in r²SCAN+rVV10 is usually too narrow, so it needn't be nearer the real one than the gap without."], "caution": "Some of these results are doubtful; see the notes after them.", "values": {"refractive_index_at_long_wavelengths": 1.86, "electronic_permittivity": 3.46, "refractive_index_at_589_nm": 1.91, "refractive_index_at_589_nm_by_polarisation": {"across c": 1.92, "along c": 1.9}, "birefringence_at_long_wavelengths": 0.02, "birefringence_at_589_nm": 0.025, "abbe_number": 21, "onset_of_direct_absorption_at_1_per_μm_eV": 3.36, "onset_above_band_gap_eV": 0.32, "onset_of_direct_absorption_at_10_per_μm_eV": 4.55, "direct_absorption_at_589_nm_per_μm": 0, "efficiency_of_an_ideal_solar_cell_0.5_μm_thick_by_direct_absorption_percent": 1.9}, "structure": {"cell": {"a": 7.327, "c": 6.76}, "sites": [["Rb", "2d", "1/3", "2/3", 0.2983], ["Na", "1a", 0, 0, 0], ["Ir", "1b", 0, 0, 0.5], ["Br", "6i", 0.1627, 0.8373, 0.7116]], "relaxed_in": "r²SCAN+rVV10", "starting_structure": "a calculated one, made by putting other elements into a structure from the Materials Project or the Crystallography Open Database and relaxing it with the learned potential PET-OMat"}, "ground_state": {"method": "r²SCAN+rVV10", "program": "dft", "energy_above_hull_meV_per_atom": 7, "magnetic_order": "none"}, "notes_on_the_results": {"notes": ["Every transition is moved up by 1.07 eV, which makes the least direct gap 3.10 eV, as in HSE06. The band gap in HSE06 is 3.05 eV, and without phonons nothing is absorbed between the two.", "The transition across r²SCAN+rVV10's least direct gap, at L, is forbidden or nearly so: its Kane energy 2|p|²/m is under 0.01 eV. The first transition at that point whose mean Kane energy is 1 eV or more lies 2.01 eV higher.", "The polarisations' onsets lie close together: their spread, from where one reaches 1 per μm to where all do, is 0.08 eV.", "Up to 10 eV, the mean ε₂, smoothed by 0.1 eV, has peaks of 0.26 at 3.6 eV, 4.9 at 5.1 eV and 4.4 at 6.9 eV.", "Sunlight (AM1.5G) offers 1.6 mA/cm² above the band gap of 3.05 eV, of which a film 500 nm thick on a mirror, with no reflection at its front, absorbs 0.8 by direct transitions. With only the radiative loss of a perfect absorber with that gap, a film's efficiency would be 1.9%.", "Spin–orbit coupling, which is left out, narrows the least direct gap by 0.20 eV, and may move the onsets by as much."]}, "run_times": {"this_property": ["HSE06 single point with band energies (10 atoms, 48 k-points, bands at 1 k-point): 15 s on 16 vCPUs (Intel Xeon).", "r²SCAN+rVV10 single point with independent-particle optics (10 atoms, 4×4×4 k-mesh, 103 bands, k·p interpolation between the k-points): 48 s on 4 vCPUs (Intel Xeon).", "r²SCAN+rVV10 single point with independent-particle optics (10 atoms, 4×4×4 k-mesh, 1 k-point for the optics, 25 empty bands): 14 s on 4 vCPUs (AMD EPYC).", "Together these used 8.1 vCPU-minutes."]}}